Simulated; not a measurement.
{"formula": "Sc3Mg2Zr2", "space_group": "Cmmm", "property": "relaxed structure and formation energy", "method": {"name": "r²SCAN", "program": "dft", "known_error": "On alloys and other crystals with few anions or none in our tests, it missed measured formation enthalpies by 0.05 eV per atom and volumes by 1.5% on average. Its competing phases and elements may have used any of our builds. Put on one zero, their energies agreed within 0.13 meV per atom in nine of ten, but about one magnetic run in fifty ended in another state."}, "notes": ["A learned potential took the relaxation's first steps, and DFT finished it. No distortion of lower symmetry was looked for, except any that an order of spins or orbitals brings, so the crystal may be unstable against one.", "The hull is built from a list of measured and predicted phases of these elements, in the same method. Most of those were relaxed by a learned potential and then loosely by DFT, which in a few left the potential's cell as it was.", "In our tests the cohesive energies of 22 transition metals missed by 0.4 eV per atom on average, and a compound carries its elements' errors in proportion.", "The states at the Fermi level are averaged over about 0.1 eV.", "A label such as Sc1 counts that element's sites, in the structure's order.", "The formation energy is relative to hcp Sc (ferromagnetic in r²SCAN, unlike the real metal; the moments lower that metal by about 40 meV per Sc atom), hcp Mg and ω-Zr (lower in r²SCAN than its usual form).", "Our list of phases has no other structure of this formula, so none was compared."], "values": {"formation_energy_eV_per_atom": 0.01, "energy_above_hull_meV_per_atom": 46, "cohesive_energy_eV_per_atom": 3.83, "band_gap_eV": 0.0, "states_at_fermi_level_per_eV_per_atom": 0.72, "unenhanced_sommerfeld_coefficient_mJ_per_K2_per_mol_of_atoms": 1.69, "density_g_per_cm3": 3.65, "volume_Å3_per_atom": 23.8, "magnetic_order": "none", "dimensions_of_bonding": 3, "is_polar": false, "nearest_neighbours_Å": {"Zr–Zr": 2.75, "Mg–Mg": 3.12, "Sc–Sc": 3.14}, "neighbours": {"Sc1": "4 Sc (2 at 3.14 and 2 at 3.21 Å) and 8 Mg at 3.32 Å [cuboctahedron]", "Sc2": "3 Sc (2 at 3.14 and 1 at 3.21 Å), 6 Zr (2 at 3.16 and 4 at 3.32 Å) and 4 Mg at 3.36 Å", "Mg": "3 Mg (1 at 3.12 and 2 at 3.14 Å), 1 Zr at 3.19 Å and 8 Sc (4 at 3.32 and 4 at 3.36 Å) [cuboctahedron]", "Zr": "4 Zr (2 at 2.75 and 2 at 3.14 Å, the nearest two 129° apart), 6 Sc (2 at 3.16 and 4 at 3.32 Å) and 1 Mg at 3.19 Å"}, "lowest_mixture_of_other_formulas": [{"formula": "Sc2MgZr", "space_group": "P4/mmm", "share_of_atoms": 0.745, "formation_energy_eV_per_atom": -0.032, "structure_is_from": "OQMD"}, {"formula": "ScMg2Zr", "space_group": "P4mm", "share_of_atoms": 0.199, "formation_energy_eV_per_atom": -0.057, "structure_is_from": "Alexandria"}, {"formula": "ScZr8", "space_group": "P6/mmm", "share_of_atoms": 0.056, "formation_energy_eV_per_atom": -0.02, "structure_is_by_analogy": true}], "energy_above_that_mixture_meV_per_atom": 46}, "structure": {"cell": {"a": 4.957, "b": 21.402, "c": 3.14}, "sites": [["Sc", "2a", 0, 0, 0], ["Sc", "4i", 0, 0.1498, 0], ["Mg", "4j", 0, 0.427, 0.5], ["Zr", "4j", 0, 0.2778, 0.5]], "relaxed_in": "r²SCAN", "before_relaxation": {"source": "a calculated one from the Alexandria database", "space_group": "Cmmm", "cell": {"a": 4.971, "b": 21.379, "c": 3.134}, "sites": [["Sc", "2a", 0, 0, 0], ["Sc", "4i", 0, 0.1501, 0], ["Mg", "4j", 0, 0.427, 0.5], ["Zr", "4j", 0, 0.2785, 0.5]]}}, "notes_on_the_results": {"notes": ["No lower state came from starting with parallel or opposed spins."]}, "run_times": {"relaxation_and_ground_state": ["The learned potential PET-MAD, first guess at the structure, which DFT may not use (7 atoms): 14 s on 4 vCPUs (Intel Xeon).", "r²SCAN single point, 10 runs: from 8 s (7 atoms, 240 k-points, light settings) to 33 s (14 atoms, 96 k-points, spin-polarised, light settings) on 4 vCPUs (AMD EPYC), summing to 2.5 min.", "r²SCAN single point, 3 runs (14 atoms, spin-polarised, light settings): from 13 s to 16 s (both of those: 120 k-points) on 16 vCPUs (AMD EPYC), summing to 44 s.", "r²SCAN relaxation, 2 runs (7 atoms): 10 s (224 k-points, 6 steps) and 11 s (576 k-points, 4 steps) on 16 vCPUs (AMD EPYC).", "r²SCAN single point with band energies (7 atoms, 256 k-points, bands at 233 k-points): 11 s on 16 vCPUs (AMD EPYC).", "Together these used 31 vCPU-minutes."]}}